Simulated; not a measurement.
{"formula": "Tl6CoCl8", "space_group": "R-3m", "property": "magnetic ground state among collinear orders", "method": {"name": "r²SCAN+U+rVV10 (U = 2.3 eV on Co)", "program": "dft", "known_error": "On oxides and halides with a U in our tests, it told rightly whether a magnet has a net moment or is an antiferromagnet in 158 of 184, missed measured ordered moments by 0.3 μB on average, and gave an order to 10 of 11 that really have none. Its competing phases and elements may have used any of our builds. Put on one zero, their energies agreed within 0.13 meV per atom in nine of ten, but about one magnetic run in fifty ended in another state."}, "notes": ["The moments are spins alone, and a site's is that within a sphere whose radius is about 0.4 of its atom's shortest bond.", "The values with spin–orbit coupling rest on a further run, with no atom moved and the spins started along c. All the others leave it out.", "In our tests on five chlorides and bromides, the gap in r²SCAN with a U was up to 1.5 eV too narrow.", "With spin–orbit coupling a gap in r²SCAN+U+rVV10 is usually too narrow, so it needn't be nearer the real one than the gap without.", "With a U, an order of the d orbitals can distort a crystal far more than it really does."], "caution": "Some of these results are doubtful; see the notes after them.", "values": {"magnetic_order": "ferromagnetic", "kind_of_order_is_decided_in_this_method": false, "net_moment_μB_per_formula_unit": 3.0, "magnetisation_T": 0.071, "site_moments_μB": {"Co": 2.7}, "with_spin_orbit": {"sizes_of_spin_moments_μB": {"Co": 2.7}, "net_spin_moment_μB_per_formula_unit": 3.0}, "without_it_on_the_same_k_points": {"sizes_of_spin_moments_μB": {"Co": 2.7}, "net_spin_moment_μB_per_formula_unit": 3.0}, "list_of_orders": [{"order": "spins opposed in 2/3 of the Co–Co pairs at 8.82 Å", "energy_meV_per_magnetic_atom": -0.2}, {"order": "spins opposed in all of the Co–Co pairs at 8.82 Å", "energy_meV_per_magnetic_atom": -0.2}, {"order": "spins opposed in 1/3 of the Co–Co pairs at 8.82 Å", "energy_meV_per_magnetic_atom": -0.2}, {"order": "parallel spins", "energy_meV_per_magnetic_atom": 0}]}, "structure": {"cell": {"a": 8.868, "c": 21.561}, "sites": [["Tl", "9d", 0.5, 0, 0.5], ["Tl", "9e", 0.5, 0, 0], ["Co", "3a", 0, 0, 0], ["Cl", "6c", 0, 0, 0.25], ["Cl", "18h", 0.1333, 0.8667, 0.0664]], "relaxed_in": "r²SCAN+U+rVV10 (U = 2.3 eV on Co)", "starting_structure": "a calculated one, made by putting other elements into a structure from the Materials Project or the Crystallography Open Database and relaxing it with the learned potential PET-OMat"}, "ground_state": {"method": "r²SCAN+U+rVV10", "program": "dft", "energy_above_hull_meV_per_atom": 66}, "notes_on_the_results": {"notes": ["By their coarse meshes of k-points, the list's energies can be several meV off.", "The crystal's structure is within 0.1 Å of space group Fm-3m.", "The crystal's relaxation began in space group Fm-3m with 15 atoms in the primitive cell, and didn't keep that symmetry.", "The magnetic order is undecided, since the lowest states are too close to rank with confidence. One of them has opposed spins and no net moment, and the values are for another. The spins lie 8.8 Å or more apart and hardly couple, so they would be paramagnetic at all but the lowest temperatures.", "No state is clearly lower than this one, of those found from five collinear starts. The list's distances and energies, per Co, are from rougher runs with fewer k-points, on the structure relaxed from parallel spins. With the full k-points, and relaxed only where that promised a gain, the best other state lies 0.2 meV per Co lower. That is so slight that parallel spins are shown by convention. The gap depends on the order: in r²SCAN+U+rVV10 and on the same k-points, another state, with opposed spins and no net moment, has a gap that is 0.05 eV wider. The list leaves out the state without moments, which lies at +2701.", "The electrons with a U may settle in several states, and this is the lowest that a search found in this cell. The orbitals with a U have less symmetry than the starting structure, and the atoms were free to follow. A run that starts from free atoms' orbitals, with high parallel spins, ends instead in a metal. That lies 74 meV per atom above the lowest state that a search of the orbitals finds, with both on a starting guess that a learned potential had relaxed and DFT hadn't."]}}